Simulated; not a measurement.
{"material": "Y₅Ge₃ on AlGaSb₂(001)", "family": "metallic compounds on III–V and II–VI semiconductors", "design": {"semiconductor": "AlGaSb2", "face": "(001)", "contact": "Y5Ge3"}, "name": "Y₅Ge₃ on AlGaSb₂(001)", "semiconductor": "AlGaSb2", "semiconductor_face": "(001)", "contact": "Y5Ge3", "contact_structure": "Mn₅Si₃ type", "contact_space_group": "P6_3/mcm", "spin": "none, so any magnetic order is left out", "terminating_element": null, "segregated_element": null, "method": "Periodic cells of alternating semiconductor and contact, each with two interfaces and its own orientation of the contact, which takes the strain. The learned potential PET-MAD chose each cell's endings and arrangement. Our DFT code then relaxed all but the semiconductor's middle in r²SCAN (PAW, 480 eV). A barrier joins r²SCAN's Fermi level to the bulk's HSE06 band edges through the electrostatic potential in that middle, with spin–orbit coupling in the valence edge. It and the interface energy are means of the cell's two interfaces. The interface energy is against the bulk semiconductor and the strained contact, whose strain energy is the learned potential's, at the chemical potentials given, which are in the middle of any range that is left free, and against the pure element for any added atoms. That with no reservoir has each cell at the potentials that favour it least, of those that the two crystals allow with the difference between the two mixed elements held as given. A relaxation has settled once its forces are under 0.12 eV/Å and the next step promises under 0.03 eV, or once they are under 0.35 eV/Å and two steps have gained under 0.03 eV.", "check_against_measurements": {"summary": "This method failed its comparison with measurements on such contacts. Against 47 published barriers of cleanly laid contacts on III–V crystals, nearly all pure metals and two on an antimony-covered face, it was 0.30 eV off (root mean square), and 0.19 eV too low on average. The difference between two contacts on one crystal was 0.22 eV off, which is worse than the 0.17 eV of predicting none, though the difference between two semiconductors under one metal did beat that. These compounds, the ordered alloys and interface energies are unchecked. So these values are this method's, and aren't known to be a real contact's.", "properties": {}}, "notes": ["every interface is clean and at 0 K; the search lets the outer 3 to 4 Å of each crystal mix, which for a reactive metal can take up most or all of the contact, as that may be only 11 Å thick", "the search is short and can miss the lowest arrangement, and the barriers have no image lowering or band bending", "the k-mesh is shifted to leave out the zone's centre, so states at a band's very edge aren't sampled; a negative barrier means that the Fermi level lies in the band, and its size is rough", "VASP supplied the band edges' small steps from the k-mesh to the true extrema, and the spin–orbit shift", "the two mixed elements' chemical potentials differ as the energies of formation of AlSb and GaSb do, or as nearly as the contact allows", "AlGaSb₂ is an ordered crystal, which stands for the alloy with equal parts", "a parent compound's calculated gap is 0.2 to 0.4 eV too narrow, so this crystal's is probably narrower than the real alloy's"], "caution": "Some of these results are doubtful; see the notes after them.", "electron_barrier_eV": 0.24, "hole_barrier_eV": 0.61, "hse06_band_gap_eV": 0.85, "interface_energy_J_per_m2": -0.26, "interface_energy_with_no_reservoir_J_per_m2": 0.5, "values_are": "means over the cells", "cells_without_a_result": 0, "barrier_standard_error_eV": 0.26, "barrier_standard_error_is": "from the difference between a cell's two interfaces", "chemical_potentials_against_the_elements_eV": {"Al": -0.3, "Ga": -0.23, "Sb": -0.23, "Y": -0.76, "Ge": -1.27}, "cells": [{"contact_face": "(10-10)", "contact_strains_percent": [2.6, 1.5], "area_angstrom2": 114.0, "formula": "Al24Ga24Ge25Sb54Y54", "electron_barrier_eV": 0.24, "hole_barrier_eV": 0.61, "interface_energy_J_per_m2": -0.26, "rough_electron_barriers_at_the_semiconductors_upper_and_lower_faces_from_the_field_in_its_middle_eV": [0.5, -0.02], "k_mesh": [4, 2, 1], "largest_force_eV_per_angstrom": 0.108, "relaxation_settled": true, "thickest_mixed_layer_angstrom": 2.3, "contact_atoms": 79, "contact_atoms_over_3.6_angstrom_from_the_semiconductors": 52, "structure_from_the_learned_potential": {"lattice_angstrom": [[8.716, 0.0, 0.0], [0.0, 13.075, 0.0], [-1.029, -6.272, 44.12]], "species": ["Ge", "Ge", "Y", "Y", "Y", "Y", "Ge", "Ge", "Y", "Y", "Y", "Y", "Y", "Y", "Y", "Sb", "Sb", "Sb", "Sb", "Sb", "Sb", "Y", "Al", "Al", "Y", "Al", "Al", "Al", "Al", "Sb", "Sb", "Sb", "Sb", "Sb", "Sb", "Ga", "Ga", "Ga", "Ga", "Ga", "Ga", "Sb", "Sb", "Sb", "Sb", "Sb", "Sb", "Al", "Al", "Al", "Al", "Al", "Al", "Sb", "Sb", "Sb", "Sb", "Sb", "Sb", "Ga", "Ga", "Ga", "Ga", "Ga", "Ga", "Sb", "Sb", "Sb", "Sb", "Sb", "Sb", "Al", "Al", "Al", "Al", "Al", "Al", "Sb", "Sb", "Sb", "Sb", "Sb", "Sb", "Ga", "Ga", "Ga", "Ga", "Ga", "Ga", "Sb", "Sb", "Sb", "Sb", "Sb", "Sb", "Al", "Al", "Al", "Al", "Al", "Al", "Sb", "Sb", "Sb", "Sb", "Sb", "Sb", "Ga", "Ga", "Ga", "Ga", "Ga", "Ga", "Y", "Sb", "Y", "Sb", "Sb", "Y", "Y", "Y", "Sb", "Sb", "Sb", "Ge", "Y", "Y", "Y", "Y", "Y", "Y", "Y", "Y", "Ge", "Ge", "Ge", "Ge", "Ge", "Ge", "Ge", "Ge", "Y", "Y", "Y", "Y", "Y", "Y", "Y", "Y", "Y", "Y", "Ge", "Ge", "Ge", "Ge", "Y", "Y", "Y", "Y", "Y", "Y", "Y", "Y", "Y", "Y", "Ge", "Ge", "Ge", "Ge", "Ge", "Ge", "Ge", "Ge", "Y", "Y", "Y", "Y", "Y", "Y", "Y", "Y"], "cartesian_positions_angstrom": [[3.396, 2.776, -16.246], [5.313, 5.939, -16.244], [6.523, 2.935, -16.192], [2.183, 5.772, -16.195], [6.565, 9.321, -16.117], [2.14, 12.458, -16.117], [5.283, 12.438, -16.116], [3.426, 9.342, -16.117], [1.004, 9.102, -14.456], [7.701, 12.674, -14.45], [1.206, 2.753, -14.251], [7.51, 5.956, -14.258], [4.321, 7.447, -13.933], [4.387, 1.267, -13.938], [4.349, 10.89, -13.65], [6.97, 2.948, -13.2], [1.743, 5.774, -13.206], [6.914, 8.986, -12.967], [1.789, 12.804, -12.968], [2.579, 9.003, -11.922], [6.111, 12.797, -11.919], [4.356, 4.36, -11.873], [2.258, 2.198, -11.38], [6.456, 6.523, -11.379], [8.719, 4.363, -11.116], [6.535, 10.564, -10.706], [2.213, 11.243, -10.699], [6.51, 1.954, -10.605], [2.214, 6.77, -10.607], [4.186, 2.237, -9.323], [4.532, 6.481, -9.319], [8.548, 6.69, -9.279], [0.172, 2.037, -9.274], [0.011, 10.902, -9.249], [4.372, 10.893, -9.149], [-0.013, -0.065, -7.642], [8.717, 4.363, -7.723], [8.729, 8.792, -7.642], [4.38, 0.028, -7.689], [4.358, 4.359, -7.685], [4.336, 8.69, -7.685], [6.537, 13.075, -6.152], [6.537, 4.358, -6.152], [6.537, 8.716, -6.152], [2.179, 0.0, -6.152], [2.179, 4.358, -6.152], [2.179, 8.716, -6.152], [6.537, 10.896, -4.608], [6.537, 2.179, -4.608], [6.537, 6.537, -4.608], [2.179, 10.896, -4.608], [2.179, 2.179, -4.608], [2.179, 6.537, -4.608], [0.0, 10.896, -3.064], [8.716, 2.179, -3.064], [8.716, 6.537, -3.064], [4.358, 10.896, -3.064], [4.358, 2.179, -3.064], [4.358, 6.537, -3.064], [0.0, 0.0, -1.532], [8.716, 4.358, -1.532], [8.716, 8.716, -1.532], [4.358, 0.0, -1.532], [4.358, 4.358, -1.532], [4.358, 8.716, -1.532], [6.537, 13.075, 0.0], [6.537, 4.358, 0.0], [6.537, 8.716, 0.0], [2.179, 0.0, 0.0], [2.179, 4.358, 0.0], [2.179, 8.716, 0.0], [6.537, 10.896, 1.544], [6.537, 2.179, 1.544], [6.537, 6.537, 1.544], [2.179, 10.896, 1.544], [2.179, 2.179, 1.544], [2.179, 6.537, 1.544], [0.0, 10.896, 3.088], [8.716, 2.179, 3.088], [8.716, 6.537, 3.088], [4.358, 10.896, 3.088], [4.358, 2.179, 3.088], [4.358, 6.537, 3.088], [0.0, 0.0, 4.62], [8.716, 4.358, 4.62], [8.716, 8.716, 4.62], [4.358, 0.0, 4.62], [4.358, 4.358, 4.62], [4.358, 8.716, 4.62], [6.537, 13.075, 6.152], [6.537, 4.358, 6.152], [6.537, 8.716, 6.152], [2.179, 0.0, 6.152], [2.179, 4.358, 6.152], [2.179, 8.716, 6.152], [6.493, 10.906, 7.785], [6.48, 2.173, 7.789], [6.381, 6.527, 7.607], [2.199, 10.893, 7.706], [2.305, 2.185, 7.709], [1.963, 6.544, 7.524], [4.088, 6.408, 9.009], [-0.112, 6.539, 9.144], [0.1, 2.215, 9.147], [0.06, 10.871, 9.262], [4.281, 10.927, 9.436], [4.336, 2.139, 9.581], [0.651, 0.065, 10.565], [0.753, 4.382, 10.547], [0.858, 8.652, 10.606], [3.508, 8.506, 10.904], [3.313, 4.437, 10.837], [3.342, 13.053, 11.013], [6.103, 6.672, 11.124], [7.271, 0.214, 12.334], [5.286, 10.523, 12.441], [7.657, 4.438, 12.531], [7.679, 8.64, 12.684], [5.255, 2.638, 12.896], [1.166, 6.468, 13.096], [1.35, 12.682, 13.402], [4.19, 5.927, 13.329], [2.3, 2.783, 13.431], [2.491, 9.674, 13.497], [4.215, 12.936, 13.687], [6.719, 6.316, 14.988], [-0.086, 2.882, 15.067], [6.612, 12.837, 15.251], [0.105, 9.556, 15.313], [3.466, 7.904, 15.824], [3.256, 4.581, 15.864], [3.489, 11.182, 15.964], [3.3, 1.34, 15.979], [0.709, 6.359, 16.106], [5.957, 2.93, 16.161], [0.646, 12.744, 16.273], [6.031, 9.543, 16.244], [5.056, 6.222, 17.764], [5.057, 12.838, 17.887], [1.674, 9.482, 17.857], [1.576, 3.019, 17.813], [7.636, 7.878, 18.229], [7.715, 1.362, 18.299], [7.647, 11.156, 18.312], [7.698, 4.626, 18.142], [2.269, 6.287, 18.873], [2.261, 12.761, 18.964], [4.388, 9.498, 18.953], [4.381, 2.99, 18.909], [5.456, 6.211, 20.662], [5.437, 12.793, 20.717], [-0.081, 6.236, 20.653], [-0.095, 12.774, 20.704], [6.748, 9.511, 20.701], [6.741, 3.039, 20.668], [1.203, 9.502, 20.702], [1.202, 3.033, 20.683], [2.268, 6.259, 22.453], [2.273, 12.834, 22.464], [4.377, 9.466, 22.465], [4.383, 2.987, 22.464], [7.685, 11.153, 23.128], [7.688, 4.624, 23.13], [7.689, 7.874, 23.093], [7.682, 1.362, 23.079], [5.032, 6.268, 23.551], [5.047, 12.856, 23.571], [1.611, 9.456, 23.566], [1.623, 2.972, 23.563], [0.669, 6.261, 25.123], [0.665, 12.82, 25.09], [5.99, 9.504, 25.093], [5.989, 2.985, 25.121], [3.326, 7.878, 25.618], [3.331, 1.361, 25.614], [3.325, 11.155, 25.431], [3.325, 4.62, 25.53], [6.617, 6.266, 26.208], [6.644, 12.844, 26.231], [0.003, 9.464, 26.237], [0.029, 2.968, 26.206]]}, "structure_relaxed_in_r2scan": {"lattice_angstrom": [[8.716, 0.0, 0.0], [0.0, 13.075, 0.0], [-1.02, -6.267, 44.14]], "species": ["Ge", "Ge", "Y", "Y", "Y", "Y", "Ge", "Ge", "Y", "Y", "Y", "Y", "Y", "Y", "Y", "Sb", "Sb", "Sb", "Sb", "Sb", "Sb", "Y", "Al", "Al", "Y", "Al", "Al", "Al", "Al", "Sb", "Sb", "Sb", "Sb", "Sb", "Sb", "Ga", "Ga", "Ga", "Ga", "Ga", "Ga", "Sb", "Sb", "Sb", "Sb", "Sb", "Sb", "Al", "Al", "Al", "Al", "Al", "Al", "Sb", "Sb", "Sb", "Sb", "Sb", "Sb", "Ga", "Ga", "Ga", "Ga", "Ga", "Ga", "Sb", "Sb", "Sb", "Sb", "Sb", "Sb", "Al", "Al", "Al", "Al", "Al", "Al", "Sb", "Sb", "Sb", "Sb", "Sb", "Sb", "Ga", "Ga", "Ga", "Ga", "Ga", "Ga", "Sb", "Sb", "Sb", "Sb", "Sb", "Sb", "Al", "Al", "Al", "Al", "Al", "Al", "Sb", "Sb", "Sb", "Sb", "Sb", "Sb", "Ga", "Ga", "Ga", "Ga", "Ga", "Ga", "Y", "Sb", "Y", "Sb", "Sb", "Y", "Y", "Y", "Sb", "Sb", "Sb", "Ge", "Y", "Y", "Y", "Y", "Y", "Y", "Y", "Y", "Ge", "Ge", "Ge", "Ge", "Ge", "Ge", "Ge", "Ge", "Y", "Y", "Y", "Y", "Y", "Y", "Y", "Y", "Y", "Y", "Ge", "Ge", "Ge", "Ge", "Y", "Y", "Y", "Y", "Y", "Y", "Y", "Y", "Y", "Y", "Ge", "Ge", "Ge", "Ge", "Ge", "Ge", "Ge", "Ge", "Y", "Y", "Y", "Y", "Y", "Y", "Y", "Y"], "cartesian_positions_angstrom": [[3.418, 2.793, -16.238], [5.287, 5.929, -16.237], [6.512, 2.968, -16.209], [2.19, 5.757, -16.21], [6.535, 9.372, -16.108], [2.168, 12.426, -16.108], [5.304, 12.413, -16.11], [3.4, 9.385, -16.109], [0.974, 9.124, -14.41], [7.73, 12.674, -14.411], [1.242, 2.743, -14.206], [7.466, 5.978, -14.21], [4.286, 7.47, -13.96], [4.419, 1.253, -13.959], [4.35, 10.898, -13.551], [7.034, 2.91, -13.267], [1.673, 5.812, -13.265], [6.89, 8.998, -12.975], [1.814, 12.799, -12.976], [2.58, 8.949, -11.892], [6.123, 12.847, -11.893], [4.353, 4.363, -12.088], [2.271, 2.276, -11.387], [6.437, 6.45, -11.388], [8.712, 4.361, -11.126], [6.509, 10.568, -10.725], [2.204, 11.229, -10.725], [6.495, 2.082, -10.638], [2.213, 6.639, -10.635], [4.175, 2.259, -9.338], [4.535, 6.461, -9.337], [8.557, 6.662, -9.233], [0.153, 2.058, -9.235], [-0.002, 10.898, -9.251], [4.356, 10.898, -9.144], [-0.023, -0.066, -7.643], [8.716, 4.36, -7.707], [8.739, 8.786, -7.643], [4.378, 0.048, -7.705], [4.358, 4.36, -7.691], [4.337, 8.673, -7.704], [6.537, 13.075, -6.152], [6.537, 4.358, -6.152], [6.537, 8.716, -6.152], [2.179, 0.0, -6.152], [2.179, 4.358, -6.152], [2.179, 8.716, -6.152], [6.537, 10.896, -4.608], [6.537, 2.179, -4.608], [6.537, 6.537, -4.608], [2.179, 10.896, -4.608], [2.179, 2.179, -4.608], [2.179, 6.537, -4.608], [0.0, 10.896, -3.064], [8.716, 2.179, -3.064], [8.716, 6.537, -3.064], [4.358, 10.896, -3.064], [4.358, 2.179, -3.064], [4.358, 6.537, -3.064], [0.0, 0.0, -1.532], [8.716, 4.358, -1.532], [8.716, 8.716, -1.532], [4.358, 0.0, -1.532], [4.358, 4.358, -1.532], [4.358, 8.716, -1.532], [6.537, 13.075, 0.0], [6.537, 4.358, 0.0], [6.537, 8.716, 0.0], [2.179, 0.0, 0.0], [2.179, 4.358, 0.0], [2.179, 8.716, 0.0], [6.537, 10.896, 1.544], [6.537, 2.179, 1.544], [6.537, 6.537, 1.544], [2.179, 10.896, 1.544], [2.179, 2.179, 1.544], [2.179, 6.537, 1.544], [0.0, 10.896, 3.088], [8.716, 2.179, 3.088], [8.716, 6.537, 3.088], [4.358, 10.896, 3.088], [4.358, 2.179, 3.088], [4.358, 6.537, 3.088], [0.0, 0.0, 4.62], [8.716, 4.358, 4.62], [8.716, 8.716, 4.62], [4.358, 0.0, 4.62], [4.358, 4.358, 4.62], [4.358, 8.716, 4.62], [6.537, 13.075, 6.152], [6.537, 4.358, 6.152], [6.537, 8.716, 6.152], [2.179, 0.0, 6.152], [2.179, 4.358, 6.152], [2.179, 8.716, 6.152], [6.499, 10.897, 7.804], [6.484, 2.167, 7.798], [6.382, 6.529, 7.625], [2.213, 10.896, 7.708], [2.273, 2.177, 7.698], [1.952, 6.538, 7.546], [4.09, 6.413, 9.005], [-0.122, 6.514, 9.157], [0.096, 2.233, 9.173], [0.076, 10.847, 9.255], [4.277, 10.893, 9.456], [4.302, 2.099, 9.479], [0.627, 0.051, 10.566], [0.883, 4.385, 10.584], [0.876, 8.62, 10.602], [3.552, 8.465, 10.944], [3.51, 4.41, 10.969], [3.356, 13.065, 10.993], [6.05, 6.545, 11.201], [7.231, 0.144, 12.336], [5.303, 10.474, 12.51], [7.714, 4.43, 12.585], [7.696, 8.604, 12.649], [5.269, 2.704, 12.902], [1.196, 6.47, 13.131], [1.389, 12.767, 13.408], [4.191, 6.124, 13.492], [2.333, 2.857, 13.488], [2.485, 9.704, 13.529], [4.267, 12.963, 13.672], [6.726, 6.382, 14.994], [-0.077, 2.952, 15.125], [6.631, 12.886, 15.277], [0.066, 9.613, 15.282], [3.41, 7.951, 15.886], [3.332, 4.611, 15.896], [3.496, 11.217, 15.966], [3.288, 1.366, 15.998], [0.702, 6.332, 16.168], [5.97, 2.935, 16.203], [0.645, 12.792, 16.299], [6.04, 9.562, 16.252], [5.064, 6.281, 17.826], [5.054, 12.866, 17.902], [1.656, 9.562, 17.875], [1.583, 3.041, 17.847], [7.681, 7.906, 18.258], [7.725, 1.386, 18.344], [7.663, 11.179, 18.307], [7.668, 4.661, 18.166], [2.273, 6.287, 18.895], [2.259, 12.779, 18.966], [4.411, 9.5, 18.952], [4.402, 3.01, 18.922], [5.465, 6.221, 20.698], [5.446, 12.777, 20.737], [-0.077, 6.235, 20.681], [-0.091, 12.764, 20.729], [6.757, 9.56, 20.722], [6.751, 3.065, 20.693], [1.213, 9.557, 20.725], [1.215, 3.076, 20.707], [2.272, 6.301, 22.483], [2.275, 12.855, 22.492], [4.389, 9.489, 22.488], [4.399, 2.979, 22.492], [7.694, 11.171, 23.202], [7.695, 4.638, 23.161], [7.692, 7.894, 23.087], [7.686, 1.377, 23.072], [5.039, 6.288, 23.572], [5.048, 12.87, 23.59], [1.619, 9.467, 23.584], [1.626, 2.972, 23.575], [0.673, 6.286, 25.168], [0.662, 12.863, 25.128], [6.0, 9.484, 25.128], [5.994, 2.983, 25.169], [3.351, 7.881, 25.637], [3.315, 1.384, 25.642], [3.33, 11.17, 25.43], [3.328, 4.632, 25.496], [6.633, 6.273, 26.21], [6.639, 12.92, 26.251], [0.023, 9.421, 26.254], [0.03, 2.984, 26.211]]}}], "notes_on_the_results": {"notes": ["in cell 1 the two interfaces together are rich in the semiconductor's anions, as the search could choose among a face's endings and add atoms; a real contact with fewer to draw on could have another barrier", "at electron barriers under 0.15 eV the Fermi level is inside r²SCAN's own conduction band, whose electrons may hold the barrier up", "in its cell the two crystals have mixed, so the interface isn't abrupt: the barrier there is that of the mixed layer found, and not of the contact's own crystal and face, and the interface energy includes the heat of that reaction, as far as this thin cell and short search let it go", "the search could add or remove atoms at the chemical potentials given, as if from a reservoir, and the interface energy includes what that gained; had the two crystals been their only source, with pure elements left over or the alloy's proportions shifted, the same cells would give 0.50 J/m², or less if those elements reacted in turn", "along (001) this ordered alloy is a stack of pure planes, and the search tried only three of each face's four endings, so which parent compound's layer meets the contact, and a surplus of up to a plane, may come from that limit or from only a slight preference"]}, "run_times": ["structure search with the learned potential PET-MAD (181 atoms): 905 s on 16 vCPUs (AMD EPYC).", "r²SCAN relaxation in our DFT code (181 atoms): 206 s on 60 vCPUs (AMD EPYC).", "r²SCAN single point in our DFT code (181 atoms): 308 s on 60 vCPUs (AMD EPYC)."]}